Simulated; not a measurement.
{"formula": "Sr2CoGe2O7", "space_group": "P-42_1m", "property": "infrared spectrum", "method": {"name": "r²SCAN+U (U = 2.3 eV on Co), from the harmonic vibrations at Γ and the Born charges, with those charges from Berry phases, and with the electronic permittivity in HSE06", "program": "dft", "known_error": "In our tests of r²SCAN on 200 measured infrared and Raman lines of 41 crystals, half of the frequencies were within 1.6% and nine in ten within 7%, soft ones worst, but no intensity was compared with a measurement; none of those tests was on a magnet."}, "notes": ["In our tests HSE06's electronic permittivity was 5% below the measured one in MnO, and 7 to 25% below PBEsol+U's in four oxides.", "By symmetry, the optical modes are 10A1 + 7B1, seen in Raman spectra alone; 10B2 + 18E, seen in both Raman and infrared spectra; and 6A2, seen in neither.", "The lines are at their harmonic, transverse frequencies. Stability away from Γ wasn't calculated. Intensities are areas, averaged over directions and for a mole of the formula as it's written. A relative one has the largest as 100, and is null where symmetry forbids the line. Brackets give the direction of the field that is absorbed. Only the main shares of the kinetic energy are given. A line with no motion named may still stretch bonds.", "The remaining notes are on the crystal's structure and ground state.", "In our tests on oxides, the gap in r²SCAN with a U missed measured ones by 0.5 eV on average, and was about as often too wide as too narrow.", "r²SCAN+U can choose the wrong magnetic order, or give one to a crystal that really has none."], "caution": "Some of these results are doubtful; see the notes after them.", "values": {"infrared_active_lines": 28, "strongest_line_cm-1": 703, "its_intensity_km_per_mol": 1486, "total_intensity_km_per_mol": 5990, "highest_polar_longitudinal_frequency_cm-1": 863, "lines": [{"frequency_cm-1": 61, "symmetry": "B1", "relative_intensity": null, "raman_active": true, "kinetic_energy": "Sr 88%"}, {"frequency_cm-1": 65, "symmetry": "E (⊥ c)", "relative_intensity": 0, "raman_active": true, "kinetic_energy": "Sr 37%, O 37%"}, {"frequency_cm-1": 70, "symmetry": "A2", "relative_intensity": null, "raman_active": false, "kinetic_energy": "Sr 64%, O 30%"}, {"frequency_cm-1": 104, "symmetry": "E (⊥ c)", "relative_intensity": 14, "raman_active": true, "kinetic_energy": "Sr 50%, Ge 25%, O 18%"}, {"frequency_cm-1": 107, "symmetry": "E (⊥ c)", "relative_intensity": 0, "raman_active": true, "kinetic_energy": "Ge 41%, Sr 28%, Co 16%"}, {"frequency_cm-1": 108, "symmetry": "A1", "relative_intensity": null, "raman_active": true, "kinetic_energy": "Sr 97%"}, {"frequency_cm-1": 118, "symmetry": "E (⊥ c)", "relative_intensity": 0, "raman_active": true, "kinetic_energy": "Sr 73%"}, {"frequency_cm-1": 122, "symmetry": "B1", "relative_intensity": null, "raman_active": true, "kinetic_energy": "Ge 41%, O 35%, Co 16%", "motion": "turns Ge₂O₇ groups"}, {"frequency_cm-1": 130, "symmetry": "B1", "relative_intensity": null, "raman_active": true, "kinetic_energy": "Co 54%, O 35%"}, {"frequency_cm-1": 134, "symmetry": "A1", "relative_intensity": null, "raman_active": true, "kinetic_energy": "Sr 50%, Ge 29%, O 21%"}, {"frequency_cm-1": 140, "symmetry": "A2", "relative_intensity": null, "raman_active": false, "kinetic_energy": "Ge 40%, O 30%, Sr 30%", "motion": "turns Ge₂O₇ groups"}, {"frequency_cm-1": 142, "symmetry": "E (⊥ c)", "relative_intensity": 3, "raman_active": true, "kinetic_energy": "O 68%, Ge 24%"}, {"frequency_cm-1": 142, "symmetry": "B2 (∥ c)", "relative_intensity": 9, "raman_active": true, "kinetic_energy": "Sr 48%, Co 36%, O 15%"}, {"frequency_cm-1": 153, "symmetry": "A1", "relative_intensity": null, "raman_active": true, "kinetic_energy": "Ge 49%, O 26%, Sr 25%", "motion": "shifts Ge₂O₇ groups"}, {"frequency_cm-1": 160, "symmetry": "B2 (∥ c)", "relative_intensity": 0, "raman_active": true, "kinetic_energy": "Sr 48%, Co 27%"}, {"frequency_cm-1": 177, "symmetry": "E (⊥ c)", "relative_intensity": 0, "raman_active": true, "kinetic_energy": "O 33%, Sr 26%, Co 24%"}, {"frequency_cm-1": 192, "symmetry": "E (⊥ c)", "relative_intensity": 12, "raman_active": true, "kinetic_energy": "O 43%, Sr 39%"}, {"frequency_cm-1": 203, "symmetry": "B2 (∥ c)", "relative_intensity": 11, "raman_active": true, "kinetic_energy": "Sr 55%, Ge 21%, O 17%"}, {"frequency_cm-1": 212, "symmetry": "A2", "relative_intensity": null, "raman_active": false, "kinetic_energy": "O 95%", "motion": "bends Ge₂O₇ groups"}, {"frequency_cm-1": 213, "symmetry": "A1", "relative_intensity": null, "raman_active": true, "kinetic_energy": "O 45%, Ge 28%, Sr 27%", "motion": "bends Ge₂O₇ groups"}, {"frequency_cm-1": 217, "symmetry": "B1", "relative_intensity": null, "raman_active": true, "kinetic_energy": "O 99%", "motion": "bends Ge₂O₇ groups"}, {"frequency_cm-1": 223, "symmetry": "B2 (∥ c)", "relative_intensity": 0, "raman_active": true, "kinetic_energy": "Ge 51%, O 45%", "motion": "bends Ge₂O₇ groups"}, {"frequency_cm-1": 226, "symmetry": "E (⊥ c)", "relative_intensity": 7, "raman_active": true, "kinetic_energy": "Co 52%, O 24%, Ge 22%"}, {"frequency_cm-1": 245, "symmetry": "E (⊥ c)", "relative_intensity": 3, "raman_active": true, "kinetic_energy": "O 83%", "motion": "bends Ge₂O₇ groups"}, {"frequency_cm-1": 254, "symmetry": "A1", "relative_intensity": null, "raman_active": true, "kinetic_energy": "O 99%", "motion": "bends Ge₂O₇ groups"}, {"frequency_cm-1": 277, "symmetry": "B2 (∥ c)", "relative_intensity": 1, "raman_active": true, "kinetic_energy": "O 80%", "motion": "bends Ge₂O₇ groups"}, {"frequency_cm-1": 279, "symmetry": "E (⊥ c)", "relative_intensity": 2, "raman_active": true, "kinetic_energy": "O 70%, Co 16%", "motion": "bends Ge₂O₇ groups"}, {"frequency_cm-1": 301, "symmetry": "B1", "relative_intensity": null, "raman_active": true, "kinetic_energy": "O 67%, Ge 32%", "motion": "bends Ge₂O₇ groups"}, {"frequency_cm-1": 307, "symmetry": "A2", "relative_intensity": null, "raman_active": false, "kinetic_energy": "O 64%, Ge 32%", "motion": "bends Ge₂O₇ groups"}, {"frequency_cm-1": 311, "symmetry": "E (⊥ c)", "relative_intensity": 89, "raman_active": true, "kinetic_energy": "O 78%, Ge 20%", "motion": "bends Ge₂O₇ groups"}, {"frequency_cm-1": 362, "symmetry": "A1", "relative_intensity": null, "raman_active": true, "kinetic_energy": "O 66%, Ge 33%", "motion": "bends Ge₂O₇ groups"}, {"frequency_cm-1": 401, "symmetry": "E (⊥ c)", "relative_intensity": 7, "raman_active": true, "kinetic_energy": "O 89%", "motion": "bends Ge₂O₇ groups"}, {"frequency_cm-1": 410, "symmetry": "B2 (∥ c)", "relative_intensity": 1, "raman_active": true, "kinetic_energy": "O 88%", "motion": "bends Ge₂O₇ groups"}, {"frequency_cm-1": 437, "symmetry": "B1", "relative_intensity": null, "raman_active": true, "kinetic_energy": "O 76%, Co 21%", "motion": "bends Ge₂O₇ groups"}, {"frequency_cm-1": 447, "symmetry": "E (⊥ c)", "relative_intensity": 11, "raman_active": true, "kinetic_energy": "O 75%, Co 19%", "motion": "stretches Co–O"}, {"frequency_cm-1": 458, "symmetry": "A2", "relative_intensity": null, "raman_active": false, "kinetic_energy": "O 98%", "motion": "bends Ge₂O₇ groups"}, {"frequency_cm-1": 471, "symmetry": "A1", "relative_intensity": null, "raman_active": true, "kinetic_energy": "O 81%, Ge 19%", "motion": "stretches Ge–O symmetrically"}, {"frequency_cm-1": 489, "symmetry": "B2 (∥ c)", "relative_intensity": 3, "raman_active": true, "kinetic_energy": "O 70%, Ge 24%"}, {"frequency_cm-1": 499, "symmetry": "E (⊥ c)", "relative_intensity": 0, "raman_active": true, "kinetic_energy": "O 79%", "motion": "bends Ge₂O₇ groups"}, {"frequency_cm-1": 513, "symmetry": "B2 (∥ c)", "relative_intensity": 43, "raman_active": true, "kinetic_energy": "O 76%, Ge 18%"}, {"frequency_cm-1": 524, "symmetry": "A1", "relative_intensity": null, "raman_active": true, "kinetic_energy": "O 82%, Ge 18%"}, {"frequency_cm-1": 703, "symmetry": "E (⊥ c)", "relative_intensity": 100, "raman_active": true, "kinetic_energy": "O 90%", "motion": "stretches Ge–O"}, {"frequency_cm-1": 705, "symmetry": "E (⊥ c)", "relative_intensity": 19, "raman_active": true, "kinetic_energy": "O 85%, Ge 15%", "motion": "stretches Ge–O antisymmetrically"}, {"frequency_cm-1": 718, "symmetry": "B1", "relative_intensity": null, "raman_active": true, "kinetic_energy": "O 84%, Ge 15%", "motion": "stretches Ge–O antisymmetrically"}, {"frequency_cm-1": 763, "symmetry": "B2 (∥ c)", "relative_intensity": 14, "raman_active": true, "kinetic_energy": "O 95%", "motion": "stretches Ge–O symmetrically"}, {"frequency_cm-1": 766, "symmetry": "A1", "relative_intensity": null, "raman_active": true, "kinetic_energy": "O 95%", "motion": "stretches Ge–O symmetrically"}, {"frequency_cm-1": 769, "symmetry": "E (⊥ c)", "relative_intensity": 3, "raman_active": true, "kinetic_energy": "O 82%, Ge 18%", "motion": "stretches Ge–O antisymmetrically"}, {"frequency_cm-1": 781, "symmetry": "B2 (∥ c)", "relative_intensity": 36, "raman_active": true, "kinetic_energy": "O 80%, Ge 20%", "motion": "stretches Ge–O antisymmetrically"}, {"frequency_cm-1": 782, "symmetry": "A2", "relative_intensity": null, "raman_active": false, "kinetic_energy": "O 84%, Ge 16%", "motion": "stretches Ge–O antisymmetrically"}, {"frequency_cm-1": 790, "symmetry": "A1", "relative_intensity": null, "raman_active": true, "kinetic_energy": "O 82%, Ge 18%", "motion": "stretches Ge–O antisymmetrically"}, {"frequency_cm-1": 852, "symmetry": "E (⊥ c)", "relative_intensity": 13, "raman_active": true, "kinetic_energy": "O 95%", "motion": "stretches Ge–O antisymmetrically"}]}, "structure": {"cell": {"a": 8.183, "c": 5.328}, "sites": [["Sr", "4e", 0.1653, 0.6653, 0.4933], ["Co", "2a", 0, 0, 0], ["Ge", "4e", 0.3574, 0.8574, 0.0496], ["O", "2c", 0, 0.5, 0.8181], ["O", "4e", 0.3616, 0.8616, 0.7263], ["O", "8f", 0.0815, 0.1798, 0.7909]], "relaxed_in": "r²SCAN+U (U = 2.3 eV on Co)", "starting_structure": "a measured one from the Crystallography Open Database"}, "ground_state": {"method": "r²SCAN+U", "program": "dft", "energy_above_hull_meV_per_atom": 0, "magnetic_order": "antiferromagnetic"}, "notes_on_the_results": {"notes": ["The second strongest line, at 311 cm⁻¹, is 89% as strong as the strongest, so a small error could make them change places.", "The Born charges, as means over directions and each element's atoms, are 2.49 for Sr, 2.05 for Co, 2.97 for Ge and −1.85 for O."]}, "run_times": {"this_property": ["r²SCAN+U finite-difference Γ-point phonons with their ground state (24 atoms, 48 k-points, spin-polarised): 31 min on 16 vCPUs (AMD EPYC).", "r²SCAN+U single point with Berry-phase polarisation, 24 runs (24 atoms, 96 k-points, spin-polarised): 93 s to 3.6 min each on 16 vCPUs, summing to 70 min.", "HSE06 single point (24 atoms, 16 k-points, spin-polarised): 3.2 min on 16 vCPUs (AMD EPYC).", "HSE06 DFPT permittivity and Born charges with their ground state (24 atoms, 16 k-points, spin-polarised): 14 min on 32 vCPUs (AMD EPYC).", "Together these used 35 vCPU-hours."]}}